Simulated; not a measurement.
{"formula": "PdPtAgSb", "space_group": "F-43m", "property": "orbital make-up of the electronic states", "method": {"name": "r²SCAN, with Löwdin's projections of the states", "program": "our DFT code", "known_error": "In our tests on 61 crystals, our DFT code and VASP agreed within 0.05 eV on a centre and 1 point on a share nine times in ten, but another choice of orbitals often changes a share by 10 to 60% of itself, and typically moves a centre by 0.1 eV, or by 0.3 for an early metal's d and 0.7 for a metal's p."}, "notes": ["Our DFT code projects the states on free atoms' orbitals, made orthogonal by Löwdin's method, and our own script averages over energy, so counts and shares are approximate.", "A shell's centre is the mean energy of the middle 80% of its filled states, over all its element's atoms, and its marks are the means around their 10% and 90% points. Its count includes its share of the bonds, so a formally empty shell has one too.", "Energies are from the Fermi level, and states are counted down to −12 eV, or −17 for Sb 5s and Sb 5p. A shell may have gaps between its marks, so its centre is a mean and needn't be a level. Weight in a distant band can pull a mark far out, and the centre too.", "Densities of states are of both spins, and are converged to about 5%, except beside narrow peaks and in dips. Those at the Fermi level are averaged over about 0.1 eV, so beside a steep edge they take in its tail.", "The rest of the states lies in shells that aren't named, such as most elements' outer s, or in no orbital, as between the atoms. Most metals' empty p shells aren't projected on, so their neighbours' counts and shares take in part of that weight.", "These states are calculated without spin–orbit coupling, which would split Pt 5d and Sb 5p."], "values": {"filled_shells": {"Pd 4d": {"electrons_per_atom": 9.5, "centre_eV": -2.9, "lower_mark_eV": -5.2, "upper_mark_eV": -1.4}, "Pt 5d": {"electrons_per_atom": 9.2, "centre_eV": -3.15, "lower_mark_eV": -5.6, "upper_mark_eV": -1.3}, "Ag 4d": {"electrons_per_atom": 9.8, "centre_eV": -4.76, "lower_mark_eV": -6.0, "upper_mark_eV": -2.7}, "Sb 5s": {"electrons_per_atom": 1.7, "centre_eV": -9.91, "lower_mark_eV": -11.4, "upper_mark_eV": -1.9}, "Sb 5p": {"electrons_per_atom": 3.3, "centre_eV": -4.59, "lower_mark_eV": -6.9, "upper_mark_eV": -0.8}}, "states_at_the_fermi_level_per_eV_per_atom": 0.35, "mean_states_per_eV_per_atom_in_ranges_from_the_fermi_level": {"−1.5 to 0 eV": 0.53, "−0.3 to 0 eV": 0.47, "0 to 0.3 eV": 0.34, "0 to 1.5 eV": 0.27}, "shares_at_the_fermi_level_percent": {"Sb 5p": 30, "Pt 5d": 25, "Pd 4d": 19, "Sb 5s": 5, "Ag 4d": 4, "the rest": 17}, "states_at_the_fermi_level_per_eV_per_atom_of_its_element": {"Pd 4d": 0.26, "Pt 5d": 0.35, "Ag 4d": 0.059, "Sb 5s": 0.072, "Sb 5p": 0.42}}, "structure": {"cell": {"a": 6.511}, "sites": [["Pd", "4a", 0, 0, 0], ["Pt", "4b", 0.5, 0.5, 0.5], ["Ag", "4c", 0.25, 0.25, 0.25], ["Sb", "4d", 0.75, 0.75, 0.75]], "relaxed_in": "r²SCAN", "starting_structure": "a calculated one from the Alexandria database"}, "ground_state": {"method": "r²SCAN", "program": "our DFT code", "energy_above_hull_meV_per_atom": 93, "magnetic_order": "none"}, "notes_on_the_results": {"notes": ["Within 1.5 eV of the Fermi level the density of states, per eV and atom and averaged over about 0.1 eV, is highest (0.67) at −0.90 eV. It stays above half of that from −1.18 to +0.68 eV. Within 1.5 eV of the Fermi level it is lowest (0.16) at the upper end of that range."]}, "run_times": {"this_property": ["Our DFT code, r²SCAN single point with density of states (4 atoms, 10×10×10 k-mesh, 18×18×18 k-mesh for the density of states): 15 s on 4 vCPUs (AMD EPYC)."]}}